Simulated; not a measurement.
{"formula": "SiO2", "space_group": "C2/c", "property": "Bader charges", "method": {"name": "r²SCAN, with Bader's analysis of the density", "program": "our DFT code", "known_error": "In our tests on over 100 crystals, our DFT code's and VASP's mean charges of an element differed by 0.01 e in the median, and by about 0.3 e at most, in perchlorates, where our DFT code's match a calculation with all the electrons."}, "notes": ["A Bader charge is not an oxidation state: in a salt it's usually smaller, and in an alloy it also counts how the atoms share the space.", "Our own script averages the atoms' charges, and gives any maximum of the density on a bond between two like atoms of a non-metal or metalloid to those atoms.", "The remaining notes are on the crystal's structure and ground state.", "A crystal with this formula and space group has been made, but this one began from another, predicted structure, and needn't have the same arrangement of atoms.", "The gap in r²SCAN is typically 20 to 30% too narrow, by our tests."], "caution": "The crystal's structure or ground state is in some doubt; see the notes after the results.", "values": {"mean_charges_e": {"Si": 3.37, "O": -1.68}, "mean_basin_volumes_Å3": {"Si": 2.7, "O": 19.1}}, "structure": {"cell": {"a": 8.9, "b": 4.856, "c": 8.703, "beta": 112.85}, "sites": [["Si", "8f", 0.1877, 0.1343, 0.8132], ["O", "4c", 0.25, 0.25, 0], ["O", "4e", 0, 0.962, 0.25], ["O", "8f", 0.2028, 0.3708, 0.6894]], "relaxed_in": "r²SCAN", "starting_structure": "a calculated one from the Alexandria database"}, "ground_state": {"method": "r²SCAN", "program": "our DFT code", "energy_above_hull_meV_per_atom": 9, "magnetic_order": "none"}, "notes_on_the_results": {"notes": ["The basins leave out 6% of the cell, where the density is under 0.001 electrons per bohr³.", "The remaining notes are on the crystal's structure and ground state.", "The crystal lies 9 meV per atom above another structure of this formula, a measured one (COD 9005017) in space group P3_221."]}, "run_times": {"this_property": ["Our DFT code, r²SCAN single point with Bader charges (12 atoms, 240 k-points): 16 s on 4 vCPUs (AMD EPYC)."]}}